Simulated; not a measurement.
{"formula": "RaCo2CmO5", "space_group": "P4/mmm", "property": "magnetic ground state among collinear orders", "method": {"name": "r²SCAN+U (U = 2.3 eV on Co)", "program": "dft", "known_error": "On oxides and halides with a U in our tests, it told rightly whether a magnet has a net moment or is an antiferromagnet in 158 of 184, missed measured ordered moments by 0.3 μB on average, and gave an order to 10 of 11 that really have none."}, "notes": ["The moments are spins alone, and a site's is that within a sphere whose radius is about 0.4 of its atom's shortest bond.", "The values with spin–orbit coupling rest on a further run, with no atom moved and the spins started along c. All the others leave it out.", "One compound that might be among its lowest competing phases, RaCo₄Cm₃O₁₂ (structure by analogy, space group Pm, with 20 atoms in its primitive cell), went uncalculated, so the energy above the hull may be too low.", "Nearly all the compounds of Cm and Ra from which the hull is built are copies of like elements' compounds, so a missing competing phase is likelier than usual.", "The fillings of the 5f orbitals in these states weren't compared, so some of the difference between them may not be a coupling of the spins."], "caution": "Some of these results are doubtful; see the notes after them.", "values": {"magnetic_order": "antiferromagnetic", "kind_of_order_is_decided_in_this_method": false, "net_moment_μB_per_formula_unit": 0.0, "site_moments_μB": {"Co": [2.33, -2.33], "Cm": [6.39, -6.39]}, "with_spin_orbit": {"sizes_of_spin_moments_μB": {"Co": 2.34, "Cm": 6.16}}, "without_it_on_the_same_k_points": {"sizes_of_spin_moments_μB": {"Co": 2.33, "Cm": 6.39}}, "list_of_orders": [{"order": "the ground state's order (spins opposed in all of the Cm–Co pairs at 3.36 Å, none of the Co–Co pairs at 3.96 Å and all at 3.99 Å)", "energy_meV_per_magnetic_atom": -27}, {"order": "spins opposed in half of the Cm–Co pairs at 3.36 Å, none of the Co–Co pairs at 3.96 Å and all at 3.99 Å", "energy_meV_per_magnetic_atom": -23}, {"order": "spins opposed in none of the Cm–Co pairs at 3.36 Å, none of the Co–Co pairs at 3.96 Å and all at 3.99 Å", "energy_meV_per_magnetic_atom": -14.0}, {"order": "Cm opposed to Co (spins opposed in all of the Cm–Co pairs at 3.36 Å, none of the Co–Co pairs at 3.96 Å and none at 3.99 Å)", "energy_meV_per_magnetic_atom": -12.1}, {"order": "spins opposed in half of the Cm–Co pairs at 3.36 Å, all of the Co–Co pairs at 3.96 Å and all at 3.99 Å", "energy_meV_per_magnetic_atom": -5.4}, {"order": "parallel spins", "energy_meV_per_magnetic_atom": 0}]}, "structure": {"cell": {"a": 3.952, "c": 7.686}, "sites": [["Ra", "1a", 0, 0, 0], ["Co", "2h", 0.5, 0.5, 0.2593], ["Cm", "1b", 0, 0, 0.5], ["O", "1c", 0.5, 0.5, 0], ["O", "4i", 0, 0.5, 0.3108]], "relaxed_in": "r²SCAN+U (U = 2.3 eV on Co)", "starting_structure": "a guess, made by putting other elements into another crystal's structure, with its cell estimated from like compounds, by learned potentials and a fit to DFT's volumes"}, "ground_state": {"method": "r²SCAN+U", "program": "dft", "energy_above_hull_meV_per_atom": 28}, "notes_on_the_results": {"notes": ["By their coarse meshes of k-points, the list's energies can be several meV off.", "The magnetic order is undecided, since the lowest states are too close to rank with confidence. One of them has a net moment of 6.8 μB per formula unit, and the values are for another. Spins are opposed in all of the Cm–Co pairs at 3.35 Å and in none of the Co–Co pairs at 3.70 Å. The spins form alternating (001) layers, 1.9 to 4.0 Å apart. The pairs that O bridges at over 140° are Co–O–Co at 3.95 Å (157°), all parallel; and Co–O–Co at 3.99 Å (180°), all opposed.", "This is the lowest state found from 13 collinear starts. The list's distances and energies, per Co or Cm atom, are from rougher runs with fewer k-points, on the structure relaxed from parallel spins. With the two compared states relaxed and with the full k-points, this state lies 30 meV per Co or Cm atom below parallel spins. The list leaves out further states, from +9.1 up.", "The Co ions lie on a symmetry axis and, by a rough count from the net moment, may have their d level partly filled, and no run started from a Jahn–Teller distortion that alternates from ion to ion. So r²SCAN+U could have missed a gap that needs such a distortion, or an order of the orbitals or charges.", "The electrons with a U may settle in several states, and this is the lowest that a search found in this cell. The orbitals with a U have less symmetry than the starting structure, and the atoms were free to follow. A run that starts from free atoms' orbitals, with high parallel spins, ends instead in another metallic state. Before DFT's relaxation, which may have begun from a structure that a learned potential had relaxed, that lies 30 meV per atom above the lowest state that a search of the orbitals finds.", "The crystal comes out as a metal with its U, which suits insulators: a U favours moments, and an order of charges or orbitals that would open a gap can be missed."]}}